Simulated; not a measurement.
{"formula": "Ti6O7", "space_group": "P-1", "property": "magnetic ground state among collinear orders", "method": {"name": "r²SCAN+U (U = 1.4 eV on Ti)", "program": "dft", "known_error": "On oxides and halides with a U in our tests, it told rightly whether a magnet has a net moment or is an antiferromagnet in 158 of 184, missed measured ordered moments by 0.3 μB on average, and gave an order to 10 of 11 that really have none. Its competing phases and elements may have used one too. Put on one zero, their energies agreed within 0.13 meV per atom in nine of ten, but about one magnetic run in fifty ended in another state."}, "notes": ["The moments are spins alone, and a site's is that within a sphere whose radius is about 0.4 of its atom's shortest bond.", "A label such as Ti1 counts that element's sites, in the structure's order.", "A U can give moments to a compound with one d electron that really has none, as it does the metal SrVO₃, and VO₂, whose ions really pair.", "With a U, an order of the d orbitals can distort a crystal far more than it really does."], "caution": "Some of these results are doubtful; see the notes after them.", "structure": {"cell": {"a": 5.013, "b": 5.815, "c": 5.838, "alpha": 61.48, "beta": 75.11, "gamma": 75.13}, "sites": [["Ti", "2i", 0.2126, 0.6253, 0.622], ["Ti", "2i", 0.2421, 0.128, 0.6383], ["Ti", "2i", 0.2531, 0.6331, 0.1156], ["O", "1a", 0, 0, 0], ["O", "1b", 0, 0, 0.5], ["O", "1c", 0, 0.5, 0], ["O", "2i", 0.4939, 0.7501, 0.7364], ["O", "2i", 0.4968, 0.7196, 0.2733]], "relaxed_in": "r²SCAN+U (U = 1.4 eV on Ti)", "starting_structure": "a calculated one from the Open Quantum Materials Database"}, "values": {"magnetic_order": "antiferromagnetic", "kind_of_order_is_decided_in_this_method": true, "net_moment_μB_per_formula_unit": 0.0, "site_moments_μB": {"Ti1": [0.54, -0.54], "Ti2": [0.45, -0.45], "Ti3": [0.43, -0.43]}, "list_of_orders": [{"order": "the ground state's order (spins opposed in half of the Ti–Ti pairs at 2.73 Å, half at 2.81 Å, all at 2.88 Å, none at 2.89 Å, 5/6 at 3.05 Å, half at 3.10 Å, half at 4.06 Å, all at 4.08 Å, half at 4.12 Å and none at 4.14 Å)", "energy_meV_per_magnetic_atom": -34}, {"order": "spins opposed in none of the Ti–Ti pairs at 2.73 Å, none at 2.81 Å, none at 2.88 Å, none at 2.89 Å, all at 3.05 Å, none at 3.10 Å, all at 4.06 Å, none at 4.08 Å, all at 4.12 Å and none at 4.14 Å (0.2 to 0.6 μB on Ti)", "energy_meV_per_magnetic_atom": -32}, {"order": "spins opposed in none of the Ti–Ti pairs at 2.73 Å, none at 2.81 Å, none at 2.88 Å, none at 2.89 Å, 2/3 at 3.05 Å, all at 3.10 Å, all at 4.06 Å, none at 4.08 Å, all at 4.12 Å and none at 4.14 Å (0.2 to 0.6 μB on Ti)", "energy_meV_per_magnetic_atom": -31}, {"order": "spins opposed in none of the Ti–Ti pairs at 2.88 Å, all at 2.89 Å, all at 3.05 Å, all at 4.08 Å, all at 4.12 Å and all at 4.14 Å (0.6 μB on only 2/3 of the Ti)", "energy_meV_per_magnetic_atom": -29}, {"order": "spins opposed in none of the Ti–Ti pairs at 2.73 Å, all at 2.81 Å, all at 2.88 Å, none at 2.89 Å, all at 3.05 Å, none at 3.10 Å, all at 4.06 Å, all at 4.08 Å, all at 4.12 Å and all at 4.14 Å", "energy_meV_per_magnetic_atom": -14.0}, {"order": "parallel spins (0.3 to 0.5 μB on Ti)", "energy_meV_per_magnetic_atom": 0}]}, "ground_state": {"method": "r²SCAN+U", "program": "dft", "energy_above_hull_meV_per_atom": 48}, "notes_on_the_results": {"notes": ["By their coarse meshes of k-points, the list's energies can be several meV off.", "The crystal's relaxation began in space group C2/m with 13 atoms in the primitive cell, and didn't keep that symmetry.", "The lowest calculated mixture of competing phases rests on the fitted energy of Ti, with which that metal's compounds are usually off by 0.1 eV for each of its atoms, and seldom by over 0.3. Alloys and other metal-rich compounds of Ti are left out in r²SCAN+U, and one of them might lower the mixture.", "Spins are parallel out to 2.75 Å, and opposed in all of the Ti1–Ti3 pairs at 2.80 Å and in none of the Ti1–Ti2 pairs at 2.81 Å. The pairs that O bridges at over 140° are Ti–O–Ti at 4.00 to 4.26 Å (168 to 180°), half opposed.", "This is the lowest state found from 28 collinear starts. The list's distances and energies, per Ti, are from rougher runs with fewer k-points, on the structure relaxed from parallel spins. With the two compared states relaxed and with the full k-points, this state lies 52 meV per Ti below parallel spins. The list leaves out further states, from −21 up.", "The electrons with a U may settle in several states, and this is the lowest that a search found in this cell. The orbitals with a U have less symmetry than the starting structure, and the atoms were free to follow.", "The crystal comes out as a metal with its U, which suits insulators: a U favours moments, and an order of charges or orbitals that would open a gap can be missed."]}}